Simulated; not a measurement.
{"film": "amorphous Ga–Zn oxide (Ga:Zn = 2:1)", "defect": "none", "method": "Plane-wave PAW DFT in VASP 6.6.1, with the potentials In_d, Ga_d_GW, Zn, O and H, at 450 eV, in a periodic amorphous cell of about 72 metal atoms, made self-consistent at the one k-point (¼, ¼, ¼). Each run begins with a rough one in PBEsol, which in a charged cell gives a BRMIX warning, as it starts from neutral atoms. Every run is a single point at a structure that r²SCAN relaxed in our DFT code, in a cell that a learned potential had quenched. r²SCAN and LAK are meta-GGAs, and HSE06 is a screened hybrid. A quadrupole coupling, as NMR sees it, is C_Q = eQV_zz/h, where V_zz is the largest principal value in size of the electric field gradient at the nucleus, with the atoms at rest and no spin. η is that tensor's asymmetry, from 0 to 1, and near 1 the sign of C_Q means little. Q is 2.85783 for ²H, −25.58 for ¹⁷O, 772 for ¹¹⁵In, 107 for ⁷¹Ga and 122 for ⁶⁷Zn, in mb (Pyykkö, Mol. Phys. 116, 1328, 2018), the last good to 8%. The cores are frozen, so their polarisation is left out. Semicore r²SCAN frees the s and p shells under the metals' d shells, with their _sv_GW potentials at 520 eV. In, Ga and Zn count as bonded to O within 2.65, 2.35 and 2.5 Å, and to H within 2.45, 2.2 and 2.25, and H to O within 1.3.", "film's_making": "The film is modelled by 8 cubic, periodic and stoichiometric cells of 168 atoms, with no surface and no hydrogen of their own. A learned potential cooled each from a melt, at 10 K/ps from 1,900 to 700 K, at no pressure. r²SCAN relaxed the cells to zero pressure, though a cube keeps a shear stress of about 1 GPa, and aged them: it put a vacancy (neutral, and +2) or a proton at each O, or a hydride beside each metal atom, relaxed, undid that and relaxed again, and kept any form that was over 0.04 eV lower with no O–O or metal–metal bond. A wider search can still find lower ones. A sputtered or ALD film isn't made so, and its structure may differ.", "known_errors": "Against PySCF's r²SCAN with all electrons in 11 small molecules, the gradients at In, Ga and Zn were on average 10 to 12% too small with the usual potentials, and 2 to 4% with semicore ones, which free the next s and p shells. With either they were about 4% too small at O, and 3% too large at H. In four cells of amorphous InGaZnO₄, semicore potentials raised In's by 10%, Ga's by 9% and Zn's by 4%. No value here is corrected for that. In five defects' cells with the usual potentials, a cutoff of 600 eV or four k-points moved an element's in r²SCAN by under 1% on average. No larger cell was tried, and no second code has repeated a film.", "lab_check": "Against seven measured couplings of Zn, Ga and O in crystalline oxides and hydroxides, r²SCAN's median miss was 20%, which misses our bar of 15%, LAK's 20% and HSE06's 18%. r²SCAN's were 20 to 26% too small at three Ga, 43% at the one Zn, and up to 17% too large at three O. With semicore potentials, which we tried afterwards, its median miss was 18%. We found none at In or H, or in a film.", "series": "Quadrupole couplings: perfect cells of amorphous Ga–Zn oxide (Ga:Zn = 2:1)", "cell": {"name": "cell 5", "atoms": "Ga48 Zn24 O96", "side_Å": 12.79, "film's_density_g/cm³": 5.08}, "⁷¹Ga": {"columns": "the atom (and its neighbours), its shortest and longest bonds in Å, C_Q in MHz in r²SCAN, LAK, HSE06 and semicore r²SCAN, and η in r²SCAN", "rows": ["0 (5 O) 1.87 2.14 12.9 13.1 13.7 14.3 0.74", "1 (4 O) 1.84 1.87 10.9 10.7 11.1 11.9 0.58", "2 (4 O) 1.83 1.87 14.1 14.3 14.6 15.3 0.47", "3 (5 O) 1.85 1.98 28.4 28.8 29.1 30.4 0.37", "4 (4 O) 1.81 1.86 10.8 10.8 11.3 11.7 0.72", "5 (4 O) 1.80 1.90 22.6 22.5 23.2 24.8 0.90", "6 (5 O) 1.87 1.95 -11.5 -11.5 -11.9 -12.2 0.93", "7 (4 O) 1.81 1.87 16.6 16.6 17.2 17.8 0.14", "8 (5 O) 1.84 2.34 26.0 26.3 26.8 28.1 0.82", "9 (4 O) 1.80 1.93 -19.0 -19.1 -19.7 -20.7 0.62", "10 (4 O) 1.81 1.88 14.3 14.4 14.9 15.3 0.91", "11 (5 O) 1.84 2.24 18.8 18.9 19.3 19.8 0.26", "12 (4 O) 1.81 1.85 6.1 6.2 6.5 7.0 0.88", "13 (4 O) 1.84 1.89 -16.5 -16.5 -17.0 -18.6 0.88", "14 (5 O) 1.86 2.15 -8.1 -8.3 -8.4 -8.7 0.68", "15 (4 O) 1.81 1.87 -13.6 -13.4 -14.2 -14.7 0.88", "16 (4 O) 1.81 1.88 10.3 10.2 10.8 10.9 0.60", "17 (4 O) 1.83 1.92 -24.3 -24.5 -25.0 -26.1 0.86", "18 (4 O) 1.81 1.86 -16.2 -16.1 -16.8 -18.0 0.52", "19 (4 O) 1.84 1.86 13.2 13.0 13.5 14.5 0.93", "20 (5 O) 1.88 2.10 -9.7 -9.8 -10.1 -10.4 0.92", "21 (4 O) 1.84 1.88 33.0 33.0 34.1 36.2 0.14", "22 (4 O) 1.80 1.90 20.3 20.3 20.8 21.6 0.32", "23 (4 O) 1.84 1.89 -12.5 -12.6 -13.0 -13.7 0.25", "24 (4 O) 1.82 1.91 21.7 21.7 22.4 23.8 0.50", "25 (4 O) 1.80 1.89 -15.9 -16.0 -16.6 -17.7 0.92", "26 (4 O) 1.82 1.88 -23.3 -23.3 -24.6 -25.8 0.03", "27 (5 O) 1.87 2.08 -19.6 -19.7 -20.3 -21.4 0.57", "28 (4 O) 1.81 1.87 14.7 14.7 15.2 16.4 0.29", "29 (5 O) 1.89 2.07 9.0 8.9 9.3 9.8 0.34", "30 (5 O) 1.84 2.05 -20.7 -20.9 -21.7 -23.0 0.55", "31 (4 O) 1.80 1.93 -12.2 -12.2 -12.8 -13.5 0.70", "32 (4 O) 1.80 1.87 -14.2 -14.3 -14.8 -15.3 0.62", "33 (4 O) 1.80 1.88 -16.9 -16.9 -17.7 -17.4 0.67", "34 (4 O) 1.79 1.87 -19.9 -20.0 -20.7 -22.2 0.49", "35 (4 O) 1.83 1.87 -12.8 -12.8 -13.3 -14.3 0.66", "36 (4 O) 1.81 1.89 16.4 16.5 17.1 17.9 0.71", "37 (4 O) 1.82 1.92 -20.9 -20.9 -21.6 -23.0 0.92", "38 (5 O) 1.83 2.18 18.6 18.7 19.2 19.7 0.91", "39 (5 O) 1.91 1.97 13.6 13.7 14.0 14.8 0.56", "40 (5 O) 1.87 2.00 17.6 17.6 18.1 19.6 0.37", "41 (5 O) 1.85 2.11 -20.9 -21.0 -21.9 -22.8 0.42", "42 (4 O) 1.84 1.92 -12.9 -12.7 -13.4 -14.5 0.82", "43 (4 O) 1.83 1.88 9.8 9.7 10.0 10.9 0.76", "44 (5 O) 1.87 2.04 15.9 15.9 16.5 16.9 0.37", "45 (4 O) 1.82 1.90 18.9 18.8 19.6 20.3 0.65", "46 (4 O) 1.82 1.87 -10.6 -10.4 -10.8 -11.4 0.98", "47 (4 O) 1.83 1.86 -7.6 -7.6 -7.9 -8.1 0.50"], "mean_size_of_C_Q_MHz": {"all": {"r²SCAN": 16.1, "LAK": 16.2, "HSE06": 16.7, "semicore r²SCAN": 17.6}, "the 33 with 4 O": {"r²SCAN": 15.8, "LAK": 15.8, "HSE06": 16.4, "semicore r²SCAN": 17.3}, "the 15 with 5 O": {"r²SCAN": 16.8, "LAK": 16.9, "HSE06": 17.3, "semicore r²SCAN": 18.1}}}, "⁶⁷Zn": {"columns": "the atom (and its neighbours), its shortest and longest bonds in Å, C_Q in MHz in r²SCAN, LAK, HSE06 and semicore r²SCAN, and η in r²SCAN", "rows": ["48 (4 O) 1.94 2.03 10.9 11.0 11.2 11.5 0.02", "49 (4 O) 1.94 2.10 34.1 34.7 34.3 35.8 0.46", "50 (4 O) 1.95 2.09 21.8 22.2 22.2 22.5 0.26", "51 (4 O) 1.89 2.12 24.5 25.0 25.2 25.4 0.52", "52 (5 O) 1.99 2.20 -11.3 -11.6 -11.6 -12.7 0.59", "53 (4 O) 1.92 2.24 38.4 39.0 38.8 40.2 0.50", "54 (6 O) 1.96 2.47 -22.7 -23.2 -23.4 -22.8 0.36", "55 (4 O) 1.92 1.96 -6.5 -6.5 -6.7 -6.4 0.48", "56 (4 O) 1.90 2.00 -12.6 -12.8 -13.1 -13.6 0.54", "57 (4 O) 1.94 2.05 -20.8 -21.1 -21.7 -22.1 0.63", "58 (4 O) 1.95 2.03 27.6 28.0 27.8 29.0 0.24", "59 (4 O) 1.89 2.05 22.8 23.3 23.2 22.4 0.36", "60 (4 O) 1.93 2.09 23.8 24.2 24.0 25.2 0.50", "61 (4 O) 1.86 2.17 35.5 36.2 36.0 35.5 0.57", "62 (4 O) 1.84 2.07 -30.6 -30.6 -32.1 -30.4 0.29", "63 (4 O) 1.94 2.27 21.8 22.4 22.5 -23.5 0.94", "64 (5 O) 1.94 2.50 25.2 25.6 25.5 27.3 0.67", "65 (4 O) 1.88 2.37 38.7 39.5 39.3 39.7 0.37", "66 (4 O) 1.93 2.00 -8.2 -8.4 -8.6 8.6 0.90", "67 (4 O) 1.89 2.03 -22.8 -22.9 -23.5 -22.8 0.29", "68 (4 O) 1.91 2.12 -15.5 -15.8 -16.1 -16.5 0.94", "69 (4 O) 1.90 2.14 29.1 29.6 29.6 29.9 0.80", "70 (5 O) 1.93 2.28 -33.4 -33.9 -34.4 -33.8 0.97", "71 (4 O) 1.95 2.11 24.9 25.4 25.2 26.4 0.39"], "mean_size_of_C_Q_MHz": {"all": {"r²SCAN": 23.5, "LAK": 23.9, "HSE06": 24.0, "semicore r²SCAN": 24.3}, "the 20 with 4 O": {"r²SCAN": 23.5, "LAK": 23.9, "HSE06": 24.1, "semicore r²SCAN": 24.4}, "the 3 with 5 O": {"r²SCAN": 23.3, "LAK": 23.7, "HSE06": 23.8, "semicore r²SCAN": 24.6}}}, "¹⁷O": {"columns": "the atom (and its neighbours), its shortest and longest bonds in Å, C_Q in MHz in r²SCAN, LAK, HSE06 and semicore r²SCAN, and η in r²SCAN", "rows": ["72 (Ga2Zn) 1.84 2.04 4.92 4.59 5.08 4.93 0.51", "73 (Ga3) 1.83 1.98 4.53 4.24 4.70 4.53 0.82", "74 (Ga2Zn2) 1.85 2.27 -3.30 -3.18 -3.42 -3.32 0.56", "75 (Ga2Zn) 1.86 1.92 2.62 2.43 2.73 2.63 0.62", "76 (Ga2Zn) 1.85 2.03 5.10 4.68 5.30 5.11 0.64", "77 (Ga2Zn) 1.83 2.00 5.14 4.84 5.27 5.14 0.69", "78 (Ga2Zn2) 1.86 2.14 1.77 1.60 1.90 1.79 0.51", "79 (Ga3) 1.87 2.15 4.32 4.17 4.41 4.34 0.61", "80 (GaZn2) 1.87 1.91 5.55 5.16 5.75 5.56 0.46", "81 (Ga2Zn) 1.82 1.97 3.80 3.53 3.94 3.80 0.77", "82 (Ga2Zn) 1.84 2.05 -5.16 -4.93 -5.35 -5.19 0.76", "83 (Ga3Zn) 1.88 2.18 -2.69 -2.55 -2.81 -2.70 0.50", "84 (Ga3) 1.83 1.87 4.40 4.12 4.59 4.42 0.52", "85 (Ga2Zn) 1.81 1.99 5.29 4.97 5.44 5.30 0.32", "86 (Ga2Zn) 1.85 1.99 5.79 5.38 5.97 5.80 0.28", "87 (Ga2Zn) 1.82 1.93 5.22 4.88 5.37 5.23 0.47", "88 (Ga3Zn) 1.85 2.34 3.28 3.10 3.43 3.28 0.66", "89 (GaZn2) 1.82 2.10 -4.92 -4.75 -5.03 -4.93 0.96", "90 (Ga2Zn) 1.84 1.94 3.94 3.64 4.15 3.95 0.54", "91 (Ga2Zn) 1.81 1.88 4.07 3.76 4.23 4.08 0.70", "92 (Ga2Zn) 1.82 1.89 5.28 4.90 5.48 5.29 0.53", "93 (Ga2Zn2) 1.87 2.17 -4.45 -4.24 -4.61 -4.46 0.17", "94 (Ga2Zn) 1.82 2.12 4.71 4.38 4.90 4.73 0.98", "95 (Ga2Zn) 1.80 1.99 5.28 4.87 5.48 5.29 0.67", "96 (Ga3) 1.80 2.07 5.83 5.47 6.00 5.85 0.91", "97 (Ga2Zn) 1.87 2.00 2.81 2.73 2.87 2.81 0.23", "98 (GaZn2) 1.81 1.95 4.51 4.19 4.67 4.52 0.42", "99 (Ga2Zn) 1.80 2.17 4.01 3.75 4.13 4.02 0.42", "100 (Ga3) 1.89 1.97 6.04 5.74 6.20 6.06 0.13", "101 (Ga2Zn) 1.84 1.94 4.68 4.29 4.89 4.69 0.34", "102 (Ga2Zn) 1.83 1.95 5.41 5.07 5.57 5.41 0.64", "103 (Ga2Zn2) 1.92 2.09 -2.52 -2.46 -2.61 -2.54 0.33", "104 (Ga2Zn) 1.79 2.02 5.50 5.13 5.68 5.51 0.62", "105 (Ga2Zn) 1.85 1.97 5.24 4.95 5.38 5.25 0.14", "106 (Ga3Zn) 1.89 2.08 -1.73 -1.59 -1.85 -1.75 0.83", "107 (Ga3) 1.84 1.93 5.31 5.01 5.49 5.33 0.13", "108 (GaZn2) 1.84 1.96 3.61 3.51 3.66 3.62 0.52", "109 (Ga2Zn) 1.84 2.01 6.08 5.71 6.25 6.10 0.18", "110 (Ga2Zn) 1.81 1.93 4.89 4.60 5.03 4.90 0.59", "111 (Ga2Zn) 1.86 1.95 5.63 5.25 5.84 5.64 0.69", "112 (Ga3Zn) 1.95 2.09 1.92 1.79 2.02 1.92 0.48", "113 (Ga2Zn) 1.88 1.90 5.18 4.82 5.36 5.19 0.60", "114 (Ga2Zn) 1.84 2.07 4.32 4.05 4.50 4.33 0.91", "115 (GaZn2) 1.80 1.96 4.86 4.40 5.07 4.86 0.22", "116 (Ga2Zn) 1.86 1.94 5.97 5.67 6.12 5.98 0.53", "117 (Ga2Zn) 1.84 2.07 5.45 5.05 5.65 5.47 0.79", "118 (Ga2Zn2) 1.85 2.24 2.68 2.56 2.82 2.70 0.27", "119 (GaZn2) 1.81 1.96 5.07 4.74 5.24 5.07 0.76", "120 (Ga2Zn) 1.83 2.01 5.15 4.79 5.35 5.16 0.32", "121 (Ga2Zn) 1.84 1.94 5.77 5.39 5.95 5.78 0.41", "122 (Ga2Zn) 1.84 1.93 4.38 4.01 4.58 4.39 0.53", "123 (Ga2Zn) 1.84 1.97 5.37 5.07 5.51 5.38 0.20", "124 (Ga3) 1.81 2.05 4.44 4.10 4.60 4.45 0.86", "125 (Ga3) 1.86 1.89 5.51 5.14 5.69 5.53 0.21", "126 (GaZn3) 1.90 2.03 1.29 1.25 1.36 1.30 0.31", "127 (GaZn3) 1.86 2.11 -2.21 -2.11 -2.29 -2.23 0.70", "128 (Ga2Zn) 1.83 1.95 -4.35 -4.11 -4.54 -4.37 0.81", "129 (Ga2Zn) 1.80 1.92 4.55 4.12 4.78 4.56 0.81", "130 (Ga2Zn) 1.83 1.89 6.02 5.56 6.23 6.04 0.30", "131 (GaZn2) 1.87 1.96 4.10 -3.86 -4.26 4.10 0.99", "132 (Ga2Zn) 1.86 1.95 5.87 5.55 5.99 5.87 0.42", "133 (Ga3) 1.85 1.89 6.27 5.85 6.48 6.29 0.57", "134 (Ga2Zn) 1.84 2.14 4.46 4.23 4.61 4.48 0.18", "135 (Ga2Zn) 1.81 1.92 5.30 4.92 5.52 5.32 0.41", "136 (Ga3Zn) 1.88 2.28 -3.44 -3.25 -3.57 -3.45 0.71", "137 (Ga3) 1.86 1.92 5.27 4.97 5.45 5.29 0.37", "138 (Ga2Zn) 1.84 1.96 5.32 4.86 5.55 5.33 0.49", "139 (Ga3) 1.85 1.95 5.90 5.48 6.11 5.92 0.32", "140 (GaZn3) 1.92 2.12 -1.34 -1.32 -1.40 -1.35 0.65", "141 (GaZn2) 1.82 1.94 3.91 3.54 4.13 3.93 0.58", "142 (Ga2Zn2) 1.88 2.16 3.63 3.41 3.70 3.63 0.83", "143 (Ga3Zn) 1.84 2.50 4.91 4.61 5.06 4.92 0.62", "144 (Ga4) 1.82 2.24 3.16 3.02 3.25 3.17 0.45", "145 (Ga3) 1.84 1.95 5.88 5.56 6.05 5.90 0.10", "146 (Ga2Zn) 1.84 2.00 5.27 5.05 5.37 5.28 0.67", "147 (GaZn2) 1.84 1.99 5.40 5.07 5.52 5.40 0.42", "148 (Ga2Zn) 1.83 1.97 5.10 4.75 5.28 5.11 0.29", "149 (Ga2Zn2) 1.91 2.08 1.95 1.79 2.01 1.94 0.98", "150 (Ga3Zn) 1.88 2.20 3.46 3.32 3.55 3.47 0.57", "151 (GaZn2) 1.85 2.02 6.41 6.01 6.57 6.42 0.43", "152 (Ga2Zn) 1.81 1.94 5.01 4.60 5.19 5.02 0.75", "153 (Ga2Zn) 1.83 1.94 5.19 4.85 5.36 5.20 0.28", "154 (Ga3) 1.80 1.97 5.82 5.45 6.03 5.84 0.24", "155 (Ga3) 1.86 1.95 4.84 4.42 5.08 4.86 0.32", "156 (Ga2Zn) 1.83 1.96 5.20 4.84 5.40 5.22 0.19", "157 (Ga2Zn2) 1.84 2.47 3.09 2.97 3.16 3.10 0.53", "158 (Ga3) 1.85 2.10 5.36 5.07 5.52 5.37 0.10", "159 (Ga2Zn) 1.86 1.99 3.38 3.21 3.44 3.39 0.49", "160 (Ga2Zn) 1.81 1.97 5.46 5.09 5.66 5.47 0.22", "161 (Ga3) 1.80 2.00 5.08 4.71 5.28 5.10 0.59", "162 (Ga3) 1.86 1.95 6.11 5.72 6.33 6.13 0.39", "163 (Ga3) 1.88 1.93 6.26 5.84 6.46 6.28 0.23", "164 (Ga2Zn) 1.82 1.95 5.27 5.00 5.39 5.28 0.70", "165 (Ga2Zn2) 1.88 2.37 5.92 5.57 6.10 5.92 0.50", "166 (Ga2Zn) 1.81 2.01 5.39 5.04 5.58 5.40 0.58", "167 (Ga3) 1.84 1.93 5.81 5.47 6.00 5.83 0.40"], "mean_size_of_C_Q_MHz": {"all": {"r²SCAN": 4.62, "LAK": 4.33, "HSE06": 4.78, "semicore r²SCAN": 4.63}, "the 76 with 3 metals": {"r²SCAN": 5.06, "LAK": 4.73, "HSE06": 5.23, "semicore r²SCAN": 5.07}, "the 20 with 4 metals": {"r²SCAN": 2.94, "LAK": 2.78, "HSE06": 3.05, "semicore r²SCAN": 2.95}}}, "run_times": ["r²SCAN ground state, with core levels and field gradients, in VASP (168 atoms): 681 s on 16 vCPUs (AMD EPYC).", "LAK ground state, with core levels and field gradients, in VASP (168 atoms): 919 s on 16 vCPUs (AMD EPYC).", "HSE06 ground state, with core levels and field gradients, in VASP (168 atoms): 3,763 s on 16 vCPUs (AMD EPYC).", "semicore r²SCAN ground state, with core levels and field gradients, in VASP (168 atoms): 1,549 s on 16 vCPUs (AMD EPYC)."]}